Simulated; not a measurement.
{"series": "Permittivity and gap: rutile TiO₂ with 1 Zr for Ti in 8 formula units, as a (hkl) film clamped to the lattice of IrO₂", "what_changes": "the film's plane", "about": "These values are gathered from the members' own records, and the series may have further members that aren't given here. A pair of members is compared in the methods that have both. The methods disagree on it if two put it in opposite orders, each by more than any stated margin, and it's otherwise too close to tell if one is within that margin. Signs are counted likewise. A percentage is null where the mean size is within the margin. Agreement between methods doesn't show that they're right.", "quantities": [{"quantity": "1000 over the static permittivity normal to the film", "methods_and_checks": ["DFT in VASP at 0 K, in small ordered cells, from structures that the learned potential PET-MAD proposed. Each functional has its own relaxations. A ferroelectric cell's permittivity is that of one frozen domain. So a dopant or strain that makes it more polar can lower it here, and yet raise it at room temperature, by bringing the Curie point nearer. No such permittivity has a check against measurements. Of the checks against measurements that bear on such cells, r²SCAN+rVV10 passed 1 and missed 4, as the members' records say. It missed the check of changes with doping and alloying. A doped cell is one arrangement in one shape of cell, either of which can decide the sign of a change. Undoped rutile TiO₂ is much too soft here. Its permittivity in r²SCAN+rVV10 is about 270 along a and 440 along c, against a measured 90 and 167 at room temperature, and 115 and 251 at 4 K (Samara and Peercy). So it probably turns polar too readily with strain or dopants. In PBEsol even the stress-free crystal distorts, by its vibration at (½, ½, ¼), which the real one doesn't."], "members": [{"member": "(101)", "note": "Its own record lists a doubt.", "r²SCAN+rVV10": 3.0, "PBEsol": 2.3, "LDA": 3.0}, {"member": "(110)", "note": "By formal charges, its ions' shifts give a polarisation in µC/cm² of 23 in r²SCAN+rVV10, 31.6 in PBEsol and 20.4 in the LDA. Its own record lists a doubt.", "r²SCAN+rVV10": 4.5, "PBEsol": 5.1, "LDA": 5.8}], "agreement": {"margin": 0.3, "all methods": {"on_each_member's_sign": {"agree": 2, "disagree": 0}, "on_each_pair's_order": {"agree": 1, "disagree": 0}}, "PBEsol against r²SCAN+rVV10": {"on_each_member's_sign": {"agree": 2, "disagree": 0}, "on_each_pair's_order": {"agree": 1, "disagree": 0}, "mean_difference": -0.05, "mean_absolute_difference_as_percent_of_the_mean_size": 17.3, "mean_absolute_difference_in_changes_between_members_as_percent_of_their_mean_size": 86.7}, "LDA against r²SCAN+rVV10": {"on_each_member's_sign": {"agree": 2, "disagree": 0}, "on_each_pair's_order": {"agree": 1, "disagree": 0}, "mean_difference": 0.65, "mean_absolute_difference_as_percent_of_the_mean_size": 17.3, "mean_absolute_difference_in_changes_between_members_as_percent_of_their_mean_size": 86.7}}}, {"quantity": "1000 over the mean static permittivity", "methods_and_checks": ["DFT in VASP at 0 K, in small ordered cells, from structures that the learned potential PET-MAD proposed. Each functional has its own relaxations. A ferroelectric cell's permittivity is that of one frozen domain. So a dopant or strain that makes it more polar can lower it here, and yet raise it at room temperature, by bringing the Curie point nearer. No such permittivity has a check against measurements. Of the checks against measurements that bear on such cells, r²SCAN+rVV10 passed 1 and missed 4, as the members' records say. It missed the check of changes with doping and alloying. A doped cell is one arrangement in one shape of cell, either of which can decide the sign of a change. Undoped rutile TiO₂ is much too soft here. Its permittivity in r²SCAN+rVV10 is about 270 along a and 440 along c, against a measured 90 and 167 at room temperature, and 115 and 251 at 4 K (Samara and Peercy). So it probably turns polar too readily with strain or dopants. In PBEsol even the stress-free crystal distorts, by its vibration at (½, ½, ¼), which the real one doesn't."], "members": [{"member": "(101)", "note": "Its own record lists a doubt.", "r²SCAN+rVV10": 4.8, "PBEsol": 4.2, "LDA": 4.5}, {"member": "(110)", "note": "By formal charges, its ions' shifts give a polarisation in µC/cm² of 23 in r²SCAN+rVV10, 31.6 in PBEsol and 20.4 in the LDA. In PBEsol a direction is too flat to resolve, so the value may be as low as 0. Its own record lists a doubt.", "r²SCAN+rVV10": 3.6, "PBEsol": 2.8, "LDA": 4.3}], "agreement": {"margin": 0.3, "all methods": {"on_each_member's_sign": {"agree": 2, "disagree": 0}, "on_each_pair's_order": {"agree": 0, "disagree": 0, "too_close_to_tell": 1}}, "PBEsol against r²SCAN+rVV10": {"on_each_member's_sign": {"agree": 2, "disagree": 0}, "on_each_pair's_order": {"agree": 1, "disagree": 0}, "mean_difference": -0.7, "mean_absolute_difference_as_percent_of_the_mean_size": 16.7, "mean_absolute_difference_in_changes_between_members_as_percent_of_their_mean_size": 16.7}, "LDA against r²SCAN+rVV10": {"on_each_member's_sign": {"agree": 2, "disagree": 0}, "on_each_pair's_order": {"agree": 0, "disagree": 0, "too_close_to_tell": 1}, "mean_difference": 0.2, "mean_absolute_difference_as_percent_of_the_mean_size": 11.9, "mean_absolute_difference_in_changes_between_members_as_percent_of_their_mean_size": 83.3}}}, {"quantity": "the permittivity between fields of ±1 MV/cm normal to the film", "methods_and_checks": ["DFT in VASP at 0 K, in small ordered cells, from structures that the learned potential PET-MAD proposed. Each functional has its own relaxations. Of the checks against measurements that bear on such cells, r²SCAN+rVV10 passed none and missed 1, as the members' records say. A doped cell is one arrangement in one shape of cell, either of which can decide the sign of a change."], "members": [{"member": "(101)", "note": "Its own record lists a doubt.", "r²SCAN+rVV10": 262.0, "PBEsol": 312.0, "LDA": 231.0}, {"member": "(110)", "note": "The field switches it in r²SCAN+rVV10 and PBEsol. Its own record lists a doubt.", "r²SCAN+rVV10": 260.0, "PBEsol": 202.0, "LDA": 168.0}], "agreement": {"margin": 6.9, "all methods": {"on_each_member's_sign": {"agree": 2, "disagree": 0}, "on_each_pair's_order": {"agree": 0, "disagree": 0, "too_close_to_tell": 1}}, "PBEsol against r²SCAN+rVV10": {"on_each_member's_sign": {"agree": 2, "disagree": 0}, "on_each_pair's_order": {"agree": 0, "disagree": 0, "too_close_to_tell": 1}, "mean_difference": -4.0, "mean_absolute_difference_as_percent_of_the_mean_size": 20.7, "mean_absolute_difference_in_changes_between_members_as_percent_of_their_mean_size": null}, "LDA against r²SCAN+rVV10": {"on_each_member's_sign": {"agree": 2, "disagree": 0}, "on_each_pair's_order": {"agree": 0, "disagree": 0, "too_close_to_tell": 1}, "mean_difference": -61.5, "mean_absolute_difference_as_percent_of_the_mean_size": 23.6, "mean_absolute_difference_in_changes_between_members_as_percent_of_their_mean_size": null}}}, {"quantity": "the gap, in eV", "methods_and_checks": ["DFT in VASP at 0 K, in small ordered cells, from structures that the learned potential PET-MAD proposed. Each functional has its own relaxations, but for the hybrids and any G₀W₀, which are on the r²SCAN+rVV10 structures. Of the checks against measurements that bear on such cells, HSE06 passed 1 and missed none, as the members' records say. A doped cell is one arrangement in one shape of cell, either of which can decide the sign of a change."], "members": [{"member": "(101)", "note": "Its own record lists a doubt.", "r²SCAN+rVV10": 2.34, "PBEsol": 1.97, "LDA": 1.94, "HSE06": 3.54, "dielectric-dependent hybrid": 3.2}, {"member": "(110)", "note": "Its own record lists a doubt.", "r²SCAN+rVV10": 2.45, "PBEsol": 2.13, "LDA": 2.04, "HSE06": 3.63, "dielectric-dependent hybrid": 3.3}], "agreement": {"margin": 0.02, "all methods": {"on_each_member's_sign": {"agree": 2, "disagree": 0}, "on_each_pair's_order": {"agree": 1, "disagree": 0}}, "PBEsol against r²SCAN+rVV10": {"on_each_member's_sign": {"agree": 2, "disagree": 0}, "on_each_pair's_order": {"agree": 1, "disagree": 0}, "mean_difference": -0.345, "mean_absolute_difference_as_percent_of_the_mean_size": 14.4, "mean_absolute_difference_in_changes_between_members_as_percent_of_their_mean_size": 45.5}, "LDA against r²SCAN+rVV10": {"on_each_member's_sign": {"agree": 2, "disagree": 0}, "on_each_pair's_order": {"agree": 1, "disagree": 0}, "mean_difference": -0.405, "mean_absolute_difference_as_percent_of_the_mean_size": 16.9, "mean_absolute_difference_in_changes_between_members_as_percent_of_their_mean_size": 9.1}, "HSE06 against r²SCAN+rVV10": {"on_each_member's_sign": {"agree": 2, "disagree": 0}, "on_each_pair's_order": {"agree": 1, "disagree": 0}, "mean_difference": 1.19, "mean_absolute_difference_as_percent_of_the_mean_size": 49.7, "mean_absolute_difference_in_changes_between_members_as_percent_of_their_mean_size": 18.2}, "dielectric-dependent hybrid against r²SCAN+rVV10": {"on_each_member's_sign": {"agree": 2, "disagree": 0}, "on_each_pair's_order": {"agree": 1, "disagree": 0}, "mean_difference": 0.855, "mean_absolute_difference_as_percent_of_the_mean_size": 35.7, "mean_absolute_difference_in_changes_between_members_as_percent_of_their_mean_size": 9.1}}}]}